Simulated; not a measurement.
{"formula": "Tl3AgI5", "space_group": "P-62c", "property": "refractive index and optical absorption", "method": {"name": "r²SCAN+rVV10 by independent particles, moved to HSE06's gap, without excitons, local fields, phonons or spin–orbit coupling", "program": "dft", "known_error": "In our tests on 54 crystals with direct gaps over 1.2 eV, it missed the refractive index measured below the gap by 3% on average, while Abbe numbers were about a quarter too high, and absorption near the edge was often only half the measured."}, "notes": ["Local fields, which are strong in a molecule or a molecular ion, would lower the index most along its bonds, and can halve the birefringence. If p, d or f levels of Tl and I form a band edge, spin–orbit coupling mixes them, which can brighten a weak or forbidden transition, though not one that parity forbids, and can shrink the spread between polarisations.", "The onsets share the error of HSE06's gap. In our tests on 80 compounds of Cu or Ag, HSE06 missed the measured gap by 0.35 eV on average, and was usually too narrow.", "In our tests on five halides of Tl or Pb, HSE06's gap with the coupling was 0.4 to 1.0 eV narrower than the measured one.", "Coordinates of k are in the reciprocal axes of the conventional cell.", "The remaining notes are on the crystal's structure and ground state.", "r²SCAN+rVV10 puts Cu's and Ag's filled d levels too high, so such a compound's gap is typically 1 to 2 eV too narrow, and can close."], "caution": "Some of these results are doubtful; see the notes after them.", "values": {"refractive_index_at_long_wavelengths": 2.78, "electronic_permittivity": 7.93, "refractive_index_at_589_nm": 2.57, "refractive_index_at_589_nm_by_polarisation": {"across c": 2.65, "along c": 2.42}, "birefringence_at_long_wavelengths": 0.927, "birefringence_at_589_nm": 0.222, "abbe_number": null, "onset_of_direct_absorption_at_1_per_μm_eV": 1.7, "onset_above_band_gap_eV": 0.21, "onset_of_direct_absorption_at_10_per_μm_eV": 1.77, "direct_absorption_at_589_nm_per_μm": 26, "efficiency_of_an_ideal_solar_cell_0.5_μm_thick_by_direct_absorption_percent": 25.2}, "structure": {"cell": {"a": 10.432, "c": 13.237}, "sites": [["Tl", "6g", 0.3725, 0, 0], ["Tl", "6h", 0.0268, 0.6369, 0.25], ["Ag", "4e", 0, 0, 0.1223], ["I", "4f", "1/3", "2/3", 0.1067], ["I", "4f", "1/3", "2/3", 0.6403], ["I", "6g", 0.7499, 0, 0], ["I", "6h", 0.2503, 0.0048, 0.25]], "relaxed_in": "r²SCAN+rVV10", "starting_structure": "a calculated one from the Materials Project"}, "ground_state": {"method": "r²SCAN+rVV10", "program": "dft", "energy_above_hull_meV_per_atom": 0, "magnetic_order": "none"}, "notes_on_the_results": {"notes": ["Every transition is moved up by 0.47 eV, which makes the least direct gap 1.64 eV, as in HSE06. The band gap in HSE06 is 1.49 eV, and without phonons nothing is absorbed between the two.", "The transition across r²SCAN+rVV10's least direct gap, at a point near k = (0.33, 0.08, 0.5), is weak: its Kane energy 2|p|²/m is 0.02 eV, as a mean over polarisations (0.01 across c and 0.03 along c). Several states lie at each end, and the Kane energy is summed over those at one end. The first transition at that point whose mean Kane energy is 1 eV or more lies 0.13 eV higher.", "Some polarisation reaches 1 per μm at 1.67 eV, and at 3.38 eV all of them do, a spread of 1.71 eV. By axis, it is first reached at 3.38 eV across c and 1.67 eV along c.", "Up to 9 eV, the mean ε₂, smoothed by 0.1 eV, has peaks of 12 at 1.9 eV, 11 at 5.4 eV and 4.4 at 8.7 eV.", "Light of 589 nm lies above the direct gap, so the index there is the real part of a complex one, which we haven't tested and which can change fast with the wavelength. The mean index doesn't rise from 656 nm to 486, where it is 3.47 and 2.30, so it has no Abbe number.", "The mean indices, the absorption, its onsets and the efficiency are from n and k averaged over the three principal polarisations, whose permittivities are the eigenvalues of the complex tensor. The electronic permittivity is the mean of those eigenvalues in the static limit, and so needn't be the mean index squared. At 589 nm the three polarisations have indices of 2.42, 2.65 and 2.65, and coefficients 4πk/λ of 77, 0.25 and 0.25 per μm. Where the polarisations differ much, a real film or powder can be far from their mean, depending on its grains' size and orientation. Strong transitions at lower photon energies push at least one polarisation's ε₁ near or below zero there. Local fields and those transitions' lifetimes would move and weaken that resonance, so the values at this wavelength are only rough.", "Sunlight (AM1.5G) offers 29.3 mA/cm² above the band gap of 1.49 eV, of which a film 500 nm thick on a mirror, with no reflection at its front, absorbs 23.1 by direct transitions. With only the radiative loss of a perfect absorber with that gap, a film's efficiency would be 25.2%.", "Spin–orbit coupling, which is left out, narrows the least direct gap by 0.15 eV, and may move the onsets by as much."]}, "run_times": {"this_property": ["HSE06 single point with band energies (36 atoms, 2×2×2 k-mesh, bands at 1 k-point): 86 s on 32 vCPUs (Intel Xeon).", "r²SCAN+rVV10 single point with independent-particle optics (36 atoms, 3×3×3 k-mesh, 498 bands, k·p interpolation between the k-points): 2.9 min on 16 vCPUs (Intel Xeon).", "r²SCAN+rVV10 single point with independent-particle optics (36 atoms, 3×3×3 k-mesh, 1 k-point for the optics, 59 empty bands): 1.7 min on 16 vCPUs (Intel Xeon).", "Together these used 2.0 vCPU-hours."]}}